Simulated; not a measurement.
{"formula": "CdSe", "space_group": "P6_3mc", "property": "the phonon spectrum, its stability, and the vibrational entropy and zero-point energy", "method": {"name": "harmonic phonons, starting from the crystal as relaxed in r²SCAN+rVV10", "program": "dft", "settings": {"functional": "PBEsol"}, "run_in": "PBEsol", "as_run": ["The crystal was first relaxed again in that method, from 28.42 to 28.13 Å³ per atom.", "The LO–TO splitting is from Born charges and ε∞ found by perturbation theory with PBEsol."], "by_quantity": ["standard entropy: PBEsol, harmonic, at 298 K, on the crystal relaxed again in that", "heat capacity: PBEsol, harmonic, at constant volume, at 298 K, on the crystal relaxed again in that", "highest phonon at Γ without LO–TO splitting: PBEsol, harmonic, on the crystal relaxed again in that"], "in_general": "Force constants come from frozen waves, after relaxing the crystal again if the functional is another, and the LO–TO splitting from Born charges. Anharmonicity is left out, so a structure that heat keeps stable can have imaginary modes. Soft modes depend strongly on the cell, and therefore on the functional. Nine in ten simple crystals' entropies lie within 6% of measured ones (76 tests; CRC Handbook; Robie and Hemingway, 1995). The DFT code gives the forces and Born charges. Our own scripts find the force constants and frequencies at the calculated wavevectors. phonopy interpolates between them, and the scripts sum over its modes."}, "notes": ["Harmonic phonons with PBEsol, by frozen waves at 8 distinct wavevectors, interpolated by phonopy from a superlattice that is at least 14 Å across. The crystal was first relaxed again in that method, from 28.42 to 28.13 Å³ per atom. The LO–TO splitting is from Born charges and ε∞ found by perturbation theory with PBEsol.", "Dispersion: every mode's frequency in cm⁻¹ along three lines from Γ, in the reciprocal axes of the conventional cell, up to the wave that doubles the primitive cell. A point with * is interpolated. At ζ = 0 the modes have the field of a long wave along that line."], "values": {"has_no_imaginary_phonon_by_PBEsol": true, "lowest_optical_phonon_at_Γ_(negative_if_imaginary)_by_PBEsol_in_cm⁻¹": 33, "highest_phonon_at_Γ_without_the_LO_shift_by_PBEsol_in_cm⁻¹": 184, "lowest_phonon_among_the_waves_that_double_the_cell_(negative_if_imaginary)_by_PBEsol_in_cm⁻¹": 28, "most_imaginary_phonon_(negative_or_0_if_there_is_none)_by_PBEsol_in_cm⁻¹": 0, "top_of_the_phonon_spectrum_by_PBEsol_in_cm⁻¹": 199, "mean_phonon_frequency_by_PBEsol_in_cm⁻¹": 122, "ratio_of_the_lowest_phonon_gap's_upper_edge_to_its_lower_(1_if_there_is_no_gap)_by_PBEsol": 1.24, "zero-point_energy_by_PBEsol_in_meV_per_atom": 22.7, "vibrational_entropy_at_298_K_by_PBEsol_in_J/(K·mol_of_atoms)": 43.2, "harmonic_heat_capacity_at_298_K_by_PBEsol_in_J/(K·mol_of_atoms)": 24.1}, "structure": {"cell": {"a": 4.317, "c": 7.041}, "sites": [["Cd", "2b", "1/3", "2/3", 0], ["Se", "2b", "1/3", "2/3", 0.3759]], "relaxed_in": "r²SCAN+rVV10", "starting_structure": "a measured one from the Crystallography Open Database"}, "notes_on_the_results": {"notes": ["Structure in PBEsol: {\"group\": \"P6_3mc\", \"cell\": {\"a\": 4.302, \"c\": 7.02}, \"sites\": [[\"Cd\", \"2b\", \"1/3\", \"2/3\", 0], [\"Se\", \"2b\", \"1/3\", \"2/3\", 0.3758]]} Neighbours: Cd has 4 Se (3 at 2.63 and 1 at 2.64 Å) [CdSe₄ tetrahedron]. Se has 4 Cd (3 at 2.63 and 1 at 2.64 Å).", "Stability: no mode is imaginary at the wavevectors that were calculated, and the interpolation finds none between them, though it can miss a weak instability to a uniform strain.", "At Γ the optical modes are at 33 (×2), 121, 165, 169 (×2), 172 (×2) and 184 cm⁻¹. That is without the field of a longitudinal wave, with which the highest is 199 cm⁻¹. No mode elsewhere is higher.", "On the zone's boundary, where a wave doubles the cell, the lowest mode at each point is 28 cm⁻¹ at A, 33 cm⁻¹ at M and 39 cm⁻¹ at L. The softest has 62% of its kinetic energy on Cd and 38% on Se, and moves the atoms mostly perpendicular to c.", "Branches, with each element's share of their kinetic energy: 6 from 0 to 131 cm⁻¹ (73% Cd, 27% Se); 6 from 163 to 199 cm⁻¹ (73% Se, 27% Cd). The gap between them is 32 cm⁻¹ wide, and the frequency of its upper edge is 1.24 times that of its lower edge.", "The mean frequency is 122 cm⁻¹. By element it is 98 for Cd and 146 for Se. At 298 K the root-mean-square displacement along one axis, averaged over all directions, is 0.146 Å for Cd and 0.128 Å for Se.", "The zero-point energy is 22.7 meV per atom, and the vibrational free energy, with it, is −54 meV per atom at 298 K, −219 at 600 K and −497 at 1000 K. At 298 K the entropy is 43.2 and the heat capacity at constant volume 24.1 J/(K·mol of atoms), which is 96% of 3R. These leave out anharmonicity and thermal expansion.", "Along (ζ, 0, 0), ζ = 0: 0 (×3), 33 (×2), 121, 165, 169, 172 (×2), 184, 199; ζ = 1/8*: 15, 19, 37, 38, 45, 119, 165, 170, 172, 174, 185, 198; ζ = 1/4*: 31, 31, 42, 57, 73, 120, 168, 170, 173, 178, 189, 195; ζ = 3/8*: 33, 42, 44, 57, 99, 128, 167, 172, 174, 180, 187, 192; ζ = 1/2: 33, 41, 50, 54, 112, 130, 168, 174, 175, 181, 183, 191.", "Along (ζ, ζ, 0), ζ = 0: as above; ζ = 1/6: 35, 37, 46, 58, 80, 121, 167, 170, 176, 178, 190, 194; ζ = 1/4*: 46, 48, 52, 57, 104, 127, 163, 173, 179, 181, 188, 192; ζ = 1/3: 53 (×2), 55, 57, 119 (×2), 166 (×2), 183 (×2), 185, 193; ζ = 1/2: 33, 41, 50, 54, 112, 130, 168, 174, 175, 181, 183, 191.", "Along (0, 0, ζ), ζ = 0: 0 (×3), 33 (×2), 121, 169 (×2), 172 (×2), 184, 198; ζ = 1/8*: 9 (×2), 23, 33 (×2), 118, 169 (×2), 172 (×2), 185, 198; ζ = 1/4*: 17 (×2), 32 (×2), 45, 110, 169 (×2), 171 (×2), 188, 197; ζ = 3/8*: 23 (×2), 31 (×2), 65, 99, 169 (×2), 170 (×2), 191, 196; ζ = 1/2: 28 (×4), 83 (×2), 170 (×4), 194 (×2)."]}, "run_times": {"this_calculation": ["PBEsol single point, 8 runs (4 atoms): from 2 s (108 k-points) to 76 s (648 k-points) on 4 vCPUs (Intel Xeon), summing to 4.2 min.", "PBEsol single point, 19 runs: from 14 s (8 atoms, 324 k-points) to 3.9 min (24 atoms, 108 k-points) on 16 vCPUs (Intel Xeon), summing to 21 min.", "PBEsol relaxation (4 atoms, 196 k-points, 4 steps): 7 s on 4 vCPUs (Intel Xeon).", "PBEsol single point with band energies, 2 runs (4 atoms, 245 k-points): 8 s (bands at 3 k-points) and 9 s (bands at 112 k-points) on 4 vCPUs (Intel Xeon).", "PBEsol DFPT permittivity and Born charges with their ground state (4 atoms, 486 k-points, 3,240-point non-uniform k-mesh for the field's response in a reduced basis): 3.0 min on 4 vCPUs (Intel Xeon).", "phonopy, phonon spectrum and thermal properties from given force constants (4 atoms): 1 s on 4 vCPUs (Intel Xeon).", "phonopy, phonon dispersion from given force constants (4 atoms): 1 s on 4 vCPUs (Intel Xeon).", "Together these used 6.0 vCPU-hours."]}}